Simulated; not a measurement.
{"formula": "Ag2Sb3Te3Se2", "space_group": "I4/mmm", "property": "Mössbauer parameters", "of": {"nucleus": "121Sb"}, "method": {"name": "r²SCAN+rVV10", "program": "dft", "known_error": "In our tests its isomer shifts missed 16 measured ones by 0.5 mm/s on average, and its quadrupole couplings missed 83 measured ones of various elements, three of them Sb's, by 10% in the median."}, "notes": ["The parameters are for atoms at rest. Velocities are for the γ ray of 37.13 keV. The coupling is eQVzz, for the ground level's tabulated quadrupole moment Q of −543 mb (Stone, IAEA, INDC(NDS)-0833, 2021). A site's number counts its element's sites in the structure's order.", "The isomer shift is against InSb, from the density at the nucleus by a straight line that is fitted to the measured shifts of 16 sites. In our tests that line put InSb itself at +0.47 mm/s, and not at zero. How well it ranks similar crystals hasn't been tested.", "Spin–orbit coupling is left out, which can move the gradients at and beside Sb and Te. In our tests it moved some heavy elements' by next to nothing, and Bi's in Bi₂Se₃ by over half."], "values": {"sites": {"Sb1": {"isomer_shift_mm_per_s": -5.2, "quadrupole_coupling_mm_per_s": -7.07, "Vzz_1e21_V_per_m2": 16.1, "asymmetry": 0, "Vzz_axis": "along c (towards a neighbouring Te)"}, "Sb2": {"isomer_shift_mm_per_s": -4.89, "quadrupole_coupling_mm_per_s": -1.61, "Vzz_1e21_V_per_m2": 3.68, "asymmetry": 0, "Vzz_axis": "along c (towards a neighbouring Se)"}}, "mean_isomer_shift_mm_per_s": -5.0}, "structure": {"cell": {"a": 4.392, "c": 29.885}, "sites": [["Ag", "4d", 0, 0.5, 0.25], ["Sb", "2a", 0, 0, 0], ["Sb", "4e", 0, 0, 0.3885], ["Te", "2b", 0, 0, 0.5], ["Te", "4e", 0, 0, 0.105], ["Se", "4e", 0, 0, 0.3015]], "relaxed_in": "r²SCAN+rVV10", "starting_structure": "a calculated one from the Alexandria database"}, "ground_state": {"method": "r²SCAN+rVV10", "program": "dft", "energy_above_hull_meV_per_atom": 93, "magnetic_order": "none"}, "notes_on_the_results": {"notes": ["By Löwdin's projections, Sb1's valence shell holds 1.91 s and 2.90 p electrons, of which the p orbital along the axis of Vzz holds 0.89 electrons, and the two across it 1.01 each on average; Sb2's valence shell holds 1.87 s and 2.80 p electrons, of which the p orbital along the axis of Vzz holds 0.85 electrons, and the two across it 0.97 each on average. These counts move charge from anions to cations, so they compare only between sites with like neighbours, and to about 0.03 electron. In our tests an imbalance of under 0.2 electron followed the gradient poorly. In a few test crystals an s electron was worth about −19 mm/s of shift, and a p electron +1."]}, "run_times": {"this_property": ["r²SCAN+rVV10 single point with electric field gradients, 2 runs (10 atoms): 14 s (675 k-points) and 16 s (1,600 k-points) on 16 vCPUs.", "r²SCAN+rVV10 single point (10 atoms, 324 k-points): 67 s on 4 vCPUs (Intel Xeon).", "Together these used 12 vCPU-minutes."]}}